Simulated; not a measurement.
{"material": "amorphous Al₇₀Mg₂₄Y₆ oxide", "nominal_atomic_percent": {"Al": 29.41, "Mg": 10.08, "O": 57.98, "Y": 2.52}, "how_its_cells_were_made": "The learned potential PET-MAD-S 1.6 cooled 6 melts of about 100 atoms (starting temperature 3100 to 3400 K) at 68 to 74 K/ps, with its pressure corrected to DFT's, to 45% of their starting temperature, and then to 300 K in a few ps. VASP, in r²SCAN+rVV10 without spin, then relaxed each glass's atoms and volume at 0 K. Springs kept the hot anions from pairing. So fast a quench leaves more disorder than a real glass has, and the composition may really crystallise or unmix.", "cell": "Number 4 of 6. One cell's values scatter about the glass's.", "atoms_in_the_cell": {"Al": 30, "Mg": 10, "O": 58, "Y": 2}, "structure": {"method": "A learned potential's quench, last relaxed in r²SCAN+rVV10 by our DFT code.", "cubic_cell_side_angstrom": 10.348, "positions_angstrom": {"Al": [[5.02, 2.46, 7.55], [3.65, 5.3, 2.32], [4.44, 9.53, 4.39], [3.04, 10.3, 7.36], [0.2, 3.65, 8.74], [9.28, 8.01, 4.3], [6.11, 9.97, 1.76], [1.27, 2.59, 6.56], [5.96, 7.04, 3.05], [8.95, 9.96, 9.82], [9.82, 6.34, 1.36], [8.21, 4.4, 0.59], [10.23, 0.43, 7.04], [5.57, 3.11, 1.76], [7.88, 4.95, 8.09], [1.34, 10.11, 4.79], [0.79, 2.66, 3.91], [7.12, 2.35, 9.69], [2.01, 7.46, 9.5], [8.85, 1.47, 1.54], [3.58, 9.58, 10.28], [1.0, 7.58, 6.38], [3.75, 3.86, 5.16], [3.0, 4.85, 8.01], [7.17, 9.64, 6.08], [6.22, 7.47, 7.93], [5.82, 1.79, 4.56], [4.04, 6.56, 5.4], [1.17, 3.9, 1.43], [7.08, 7.54, 0.41]], "Mg": [[9.53, 7.04, 8.9], [3.71, 2.51, 10.11], [4.83, 5.55, 10.2], [8.09, 2.42, 6.6], [5.98, 0.09, 8.88], [3.21, 1.19, 2.42], [7.36, 6.41, 5.78], [8.76, 0.75, 4.16], [0.98, 5.91, 4.12], [1.1, 1.04, 9.74]], "O": [[7.59, 0.62, 9.8], [1.82, 2.64, 2.47], [10.01, 6.9, 5.43], [2.1, 10.14, 3.22], [0.42, 7.19, 0.19], [1.75, 1.17, 7.58], [3.17, 10.01, 5.58], [9.86, 4.58, 1.53], [4.87, 2.44, 3.22], [10.0, 0.23, 0.84], [0.96, 7.18, 8.04], [4.77, 7.8, 4.2], [5.46, 6.81, 6.52], [9.6, 2.12, 2.99], [4.05, 5.17, 4.03], [8.37, 8.37, 9.91], [6.48, 9.15, 7.58], [10.19, 10.19, 8.68], [4.11, 4.01, 1.14], [9.93, 2.42, 7.52], [5.86, 0.1, 5.14], [4.15, 3.61, 8.56], [0.49, 1.36, 5.27], [8.12, 6.18, 0.84], [2.27, 2.96, 5.13], [8.68, 2.68, 0.22], [7.84, 4.41, 6.43], [0.78, 9.35, 6.3], [1.48, 4.05, 7.61], [3.07, 6.01, 9.31], [5.62, 2.11, 0.32], [4.95, 6.32, 1.77], [6.69, 2.14, 7.96], [7.5, 0.61, 2.3], [1.19, 3.12, 10.13], [7.75, 8.35, 5.07], [7.48, 2.27, 4.7], [0.08, 4.2, 4.38], [2.58, 8.37, 0.66], [4.71, 10.21, 2.79], [2.3, 7.1, 5.27], [5.3, 9.65, 0.18], [8.55, 0.39, 6.28], [2.84, 0.81, 0.37], [10.05, 9.55, 3.9], [7.83, 6.68, 7.77], [9.41, 4.93, 9.03], [3.59, 5.1, 6.41], [7.12, 3.85, 1.96], [7.13, 6.01, 3.88], [6.74, 8.28, 2.0], [4.37, 0.9, 8.04], [4.95, 2.74, 5.82], [5.87, 7.05, 9.58], [1.91, 5.38, 2.2], [6.98, 4.27, 9.51], [2.98, 9.05, 8.64], [10.03, 7.2, 2.85]], "Y": [[0.86, 8.99, 1.9], [8.31, 4.14, 3.85]]}}, "density": {"method": "The volume that VASP's r²SCAN+rVV10 gave after the learned potential's quench.", "known_error": "It was 4% from the measured density (root mean square) in 45 oxide glasses and dense films.", "g_per_cm3": 3.23}, "thermal_conductivity": {"method": "Calculated by the harmonic theory of Allen and Feldman, in r²SCAN+rVV10 without spin, by our plane-wave PAW DFT code. That relaxed the cell's atoms again at its volume, to 0.003 eV/Å, and found its force constants by perturbation theory, at 500 eV and Γ. They were interpolated to 4×4×4 wavevectors, with the long-ranged forces of the Born charges. A mode's diffusivity sums its couplings to the others by the heat flux, and we gave that sum's delta function a Gaussian's standard deviation of 1.4 meV, which is four spacings of the lower half of the modes. The modes have Bose–Einstein statistics, and the structure is frozen at every temperature. Anharmonicity, the long free paths of sound waves, any electrons' heat and a film's interfaces are left out.", "known_error": "It usually reads low, and it failed its check on films. For about 55 bulk oxide glasses at room temperature, it gave a median 0.8 of the measured value, and 0.65 to 1.1 for eight in ten. About a quarter of those were measured as diffusivities, which we multiplied by our own heat capacities. For 19 oxide and nitride films the median was 0.8 too, but that range was 0.5 to 1.6, and it predicted the changes between one laboratory's films no better than assuming none. In–Zn and In–Ga–Zn oxides read 0.45 to 0.75, and no oxide of Hf or Zr could be checked. Other temperatures are nearly unchecked, and the cold values can be much lower still, as Si₃N₄'s was at 100 K.", "at_300_k_w_per_m_k": 1.43, "along_x_y_and_z_at_300_k_w_per_m_k": [1.39, 1.35, 1.56], "by_temperature_w_per_m_k": {"100 K": 0.578, "150 K": 0.9, "200 K": 1.14, "250 K": 1.31, "300 K": 1.43, "400 K": 1.59, "500 K": 1.68, "600 K": 1.73}}, "dielectric_response": {"method": "Perturbation theory in r²SCAN+rVV10 by our DFT code, on a shifted 2×2×2 mesh, with the ions' part from the harmonic modes at Γ. One soft mode can dominate that part in a cell.", "known_error": "These weren't themselves checked against measurements. In 356 oxide cells both constants were a median 2% above those of a method in VASP, whose static constant erred by about 25% against measured oxides. That one was 1.6 to 1.8 times too high for five of nine films with much La or Zr, and only 0.4 to 0.6 of the four highest measured constants, those of Nb₂O₅, SrTa₂O₆, LaLuO₃ and a bismuth borate.", "electronic_dielectric_constant": 2.87, "static_dielectric_constant": 9.06, "mean_born_charges_e": {"Al": 2.69, "Mg": 2.04, "O": -1.86, "Y": 3.52}}, "run_times": ["r²SCAN+rVV10 relaxation, perturbation theory with a field and Allen–Feldman sums in our DFT code (100 atoms): 365 s on 16 vCPUs (AMD EPYC)."]}